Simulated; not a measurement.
{"formula": "AgCrTe4", "space_group": "P2/m", "property": "altermagnetism and spin splitting", "method": {"name": "r²SCAN+rVV10", "program": "dft", "known_error": "Its classing of a given order agreed with a second analysis for all 137 antiferromagnets in our tests, so it is as sure as the calculated order and structure."}, "notes": ["The values leave out spin–orbit coupling.", "The remaining notes are on the crystal's structure and ground state.", "r²SCAN+rVV10 can give a metal moments that are too large, or that the real one lacks, and can choose the wrong order."], "structure": {"cell": {"a": 5.479, "b": 4.084, "c": 7.403, "beta": 91.35}, "sites": [["Ag", "1a", 0, 0, 0], ["Cr", "1f", 0, 0.5, 0.5], ["Te", "2m", 0.2933, 0, 0.3797], ["Te", "2n", 0.2275, 0.5, 0.8284]], "relaxed_in": "r²SCAN+rVV10", "starting_structure": "a calculated one, made by putting other elements into a structure from the Materials Project or the Crystallography Open Database and relaxing it with the learned potential PET-OMat"}, "values": {"is_altermagnet": false, "largest_spin_moment_within_a_sphere_μB": 3.1}, "ground_state": {"method": "r²SCAN+rVV10", "program": "dft", "energy_above_hull_meV_per_atom": 32, "magnetic_order": "antiferromagnetic"}, "notes_on_the_results": {"notes": ["In the calculated order, spins are parallel out to 4.08 Å, and opposed in all of the Cr–Cr pairs at 5.48 Å and in all at 6.83 Å. The real crystal's pattern can be another.", "It isn't an altermagnet, since a translation takes one spin's atoms to the other's, which makes the two spins' bands the same at every k-point. None of the orders that were searched is one."]}}